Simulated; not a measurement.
{"film": "amorphous Ga–Zn oxide (Ga:Zn = 5:1)", "defect": "a proton", "series": "Protons in whole cells of amorphous In–Ga–Zn oxides, from film to film", "method": "Plane-wave PAW DFT in our DFT code, at the one k-point (¼, ¼, ¼) and at the film's own fixed lattice. r²SCAN found the structures, with the middle of a smooth cutoff at 330 eV in the searches and then at 540 eV. HSE06, DD-PBE0 and HISS are single points at those structures, at 510 eV. DD-PBE0 has 1/ε∞ = 0.309 of exact exchange, by the film's calculated ε∞, and HISS is a double range-separated hybrid. An even number of electrons was relaxed without spin, and then tested for a lower magnetic state in r²SCAN, but not in the hybrids. \"HSE06, relaxed\" has each structure converged again in HSE06. The search alone was at the k-point (½, ½, ½). A site is named by the metals about its O in the perfect film. The proton was relaxed from three starts on every O, and from more on the lower ones, with no anneal of the film. The hydride was relaxed in holes throughout the cell, and again about the lowest. A minimum or a hop wasn't kept if its atoms that move over 0.5 Å are 20 or more, and form a chain across the cell, and so join their own images. A glass can relax for good when it's disturbed. So at low or limiting minima the defect was undone and the film relaxed, and any gain of over 0.05 eV was added back there, and at each minimum that is nearer to that film than to the first. That test can miss a gain, so a low site may still owe some of its depth to one. It can also find a gain that a form hadn't taken, which puts that form too high. H⁻ was also searched at a few single sites of the same cell, at (¼, ¼, ¼) and with its hops. The lowest of those forms count too where, after tests for a chain and for a gain, they lie clearly under the others in r²SCAN or in a hybrid's single point. At −1, H was also searched throughout the cell as a hydroxyl beside two electrons that metals trap, mostly by drawing two metals together as the O between them made way. That search was at (¼, ¼, ¼), and passed over any form whose undoing left the glass itself lower. Each such form has its own correction for images. It had no hops, so how fast it arises is unknown. Hops between those minima were then tried in rounds, the likeliest to carry the flow first, by nudged elastic bands or from guessed saddles, and each saddle was converged and relaxed down both sides. It gets the lesser of their gains, and lies no lower than either. A converged elastic band also joins its own ends, at its top, and a low one that failed to was run longer, with twice the images. A band can step over a narrow saddle or a gain, or pass through a minimum or a hop that spans the cell, and so may join its ends too low. The search paired only minima whose O lie within 3.5 Å in the perfect film, and tried at most two hops between two O. But the film can shift two O together, so a last stage also allowed pairs whose O lie further apart, and any hop that was guessed to be low. It tried those that were likely to lower the way across, in up to six rounds. The long-range barrier is the top of the lowest way that was found from a site to its own periodic image, over the cell's lowest site, without the zero-point energy. The diffusivity D is that of one defect in equilibrium on the whole periodic network, as the mean of three axes. The search aims at the lowest way in any direction, so D is often that of one channel, which repeats from cell to cell. Rates are from harmonic transition-state theory with quantum modes and no thermal expansion, times Skodje and Truhlar's tunnelling factor for a parabolic barrier. A prefactor is one saddle's rate divided by exp(−barrier/kT), so it includes the zero-point energy, which the barrier leaves out. Every method's rate has r²SCAN's prefactor, in which any other mode within 15 cm⁻¹ of zero counts as 15. The modes are the whole cell's, at the search's settings. A site's share of the time includes its vibrations' free energy, and a rate from the lowest site counts only for that site's share. Only the sites and saddles that matter most were converged at 540 eV, and have their own hybrids and modes. The rest keep the search's energies, moved as those moved on average, though a hybrid can reorder them by a few tenths of an eV. A linear fit of ours, of the hybrids' energies to interatomic distances, then picked any further minima of charge +1 that a hybrid might put under the lowest, and up to three of those were converged too. One was passed over if it lay in another relaxed film, or if its own or a neighbour's undoing showed a gain in r²SCAN, or by that fit one of over half its depth in a hybrid. No value is the fit's. It also picked saddles to converge, where their assumed heights made a hybrid's way across seem too low or too high. A step's free energy is never taken as lower than that of either end. Where unconverged minima more than halved D in that way, the weightiest were converged too. A missed hop would make D too low, and a missed deeper site too high. A real film also has rarer and deeper sites than one cell, and other defects that trap, so fewer defects should move more slowly there. A formation energy has the Fermi level at the same method's conduction edge, with the atoms at rest, counts O from ½O₂ and H from ½H₂, and has Kumagai and Oba's correction for a charge's images, as the mean over the cell's converged structures at that charge. The level is the Fermi level at which the lowest forms that were found at the two charges tie, wherever they lie in the cell. It's counted from that edge, so one in the gap is negative. D at the edge is for the Fermi level at the conduction edge, if the proton freely becomes the cell's lowest hydride or, where that was searched, its lowest hydroxyl beside two trapped electrons, which are assumed not to move. It counts H's own three modes in each. A hydride can in fact hop, which may raise it by several decades where the (+1/−1) level is in the gap, while a lower form at −1 would lower it. In, Ga and Zn count as bonded to O within 2.65, 2.35 and 2.5 Å, and to H within 2.45, 2.2 and 2.25. A bond to O is broken or made if it passes that by 0.15 Å on both sides. Each quantity is over those cells that have it.", "film's_making": "The film is modelled by 8 cubic, periodic and stoichiometric cells of 174 atoms, with no surface and no hydrogen of their own. A learned potential cooled each from a melt, at 10 K/ps from 1,900 to 700 K, at no pressure. r²SCAN relaxed the cells to zero pressure, though a cube keeps a shear stress of about 1 GPa, and aged them: it put a vacancy (neutral, and +2) or a proton at each O, or a hydride beside each metal atom, relaxed, undid that and relaxed again, and kept any form that was over 0.04 eV lower with no O–O or metal–metal bond. A wider search can still find lower ones. A sputtered or ALD film isn't made so, and its structure may differ.", "known_errors": {"sites": "In six cells of different compositions, r²SCAN's search for the proton went on with more starts at every O and about 70% more hops, which lowered the lowest site in one, by 0.06 eV. An anneal by a learned potential, of 32 ps at up to 900 K, then led to a deeper site in two, by 0.12 and 0.18 eV (9 and 15% of the long-range barrier), or in all six, by up to 0.5, if changes that span the cell count. None of those cells was of lowered density. Some of a site's depth in a hybrid may be a gain of the film's that r²SCAN lacks. The remaining tests were of defects at single sites in such films. Forms in five compositions were relaxed again in cells eight times as large, in r²SCAN at the lower cutoff and with no new search. Some bare vacancies then gave their electrons to the band, and fell by 0.4 to 1.5 eV (30% of r²SCAN's gap or more), so the small cell can hold forms that a film wouldn't. They were all three neutral ones whose filled level lay within 0.3 eV of the conduction edge, three of 13 from there to 0.7, and seven of nine at +1 within 0.6, but none of 13 deeper forms. With electrons kept at the defect, 39 levels moved by 0.05 eV (root mean square; 4% of that gap), and 81 formation energies by 0.06, but 20 others, in which more than five atoms move over 0.5 Å, by 0.18 (15%). At the same structures, 16 r²SCAN levels differed in VASP by 0.04 eV, and 40 formation energies by 0.07 (root mean squares; 3 and 5% of the gap). From each method's conduction edge, 29 levels lay on average 0.57 eV higher in r²SCAN than in the RPA with G₀W₀'s edge, and 0.40 higher in HSE06 (19 and 14% of G₀W₀'s gap). DD-PBE0's and HISS's differed from the RPA's by 2 and 5% of it (root mean squares), though their gaps are 17% wider. Those tests were made before the hydroxyl was searched at −1. With about twice the starts its energy stayed within 0.05 eV at 17 of 24 sites, fell at six, by up to 0.3 eV (about 25% of r²SCAN's gap), and rose at one, by 0.4. A site then also starts from the whole cell's other minima, which lowered about one in eight, by a median of 0.3 eV and up to 1.2. Others may be missed by as much. In cells eight times as large, 20 forms with two electrons trapped beside one H were relaxed again too. Five of the nine whose filled level lay over r²SCAN's conduction edge or within 0.3 eV of it gave them to the band, but none of 11 deeper ones. With their electrons kept, their levels moved by 0.05 eV (root mean square; 3% of r²SCAN's gap). With the hydroxyl, 13 r²SCAN levels differed in VASP by 0.02 eV (2% of the gap), and 11 lay on average 0.57 eV over the RPA's, HSE06's 0.36 over, DD-PBE0's 0.04 under and HISS's 0.06 over (19, 12, 1 and 2% of G₀W₀'s gap). The correction for images puts its whole charge at the H, which by a model of two point charges lowers its level by about 0.02 eV. ", "diffusion": "In six cells of different compositions, r²SCAN's search went on with more starts at every O and about 70% more hops, but within its limits on which minima it pairs. That moved the barrier by at most 0.04 eV (3%), and D at 300 °C by at most 0.4 of a decade. An anneal by a learned potential, of 32 ps at up to 900 K, then led to a deeper site in two, by 0.12 and 0.18 eV (9 and 15% of the barrier, and about a decade in D), or in all six, by up to 0.5, if changes that span the cell count. In 14 cells the lowest site and the two weightiest saddles were converged again in a cell eight times as large, in r²SCAN at the lower cutoff and with no new search. The heights of 27 saddles moved by 0.12 eV (root mean square; 9% of the mean barrier), and by up to 0.3, while 1 didn't converge. None of those cells was of lowered density. Some of a site's depth in a hybrid may be a gain of the film's that r²SCAN lacks. The remaining tests were of single hops in such films. At the full cutoff and with opposite finite differences, 12 hops' r²SCAN prefactors moved by 0.08 of a decade (root mean square; 20%), but the harmonic approximation itself wasn't tested. At the same structures, 31 r²SCAN barriers differed in VASP by 0.05 eV (root mean square; 6%). Against the RPA at the same structures, 36 barriers of defects with H were on average 12% lower in r²SCAN, and 7 to 8% in HSE06 and DD-PBE0, while HISS's scattered by 12%. For 24 of bare vacancies, the root mean square difference was 5% in HSE06 and DD-PBE0, 10% in r²SCAN and 14% in HISS."}, "lab_check": {"sites": "We found no measured thermodynamic level or formation energy of this defect in an amorphous film, so those and their trends with composition are unchecked. r²SCAN and HSE06 make H a shallow donor in crystalline ZnO, In₂O₃ and β-Ga₂O₃, as H or muonium is observed to be, while DD-PBE0 and HISS put its (+1/−1) level 0.3 eV under β-Ga₂O₃'s conduction edge. In dense amorphous InGaZnO₄ each method makes the lowest H⁺ stabler than the lowest H⁻ up to the conduction edge, in all eight cells, and in HSE06 no neutral atom was stable at any of 58 sites, as measured carriers and muons imply. A hydroxyl beside two trapped electrons, which was searched after that check, is stabler than the cell's lowest H⁺ at the edge in one of them in DD-PBE0 and HISS, and in none in r²SCAN or HSE06. With no bar set, H⁻'s filled level there (at the 50 or so sites where it stood out from the valence band) was on average 27% shallower in HSE06 than a measured state that grows with H but may be OH's, and 3 to 6% deeper in HISS and DD-PBE0. Five of hydrogen's harmonic wavenumbers in crystalline ZnO and In₂O₃ were 5.3% from measured ones in r²SCAN (root mean square, with the stretches' anharmonicity taken out), which just misses our bar of 5%. HSE06's gap of amorphous InGaZnO₄ is 21% under measured ones, and DD-PBE0's and HISS's are 8 to 9% over.", "diffusion": "For H⁺ in crystalline In₂O₃, HSE06's diffusivity at 450 °C was 6 times the measured one, within our bar of 30 times, but its activation energy was 44% (0.21 eV) too high, which misses our bar of 25%. In amorphous InGaZnO₄, HSE06's diffusivity (a geometric mean of eight cells) was off from four measured ones by a factor of 12 (from the logarithms' root mean square), within the bar of 30, being about 12 times too low at 100 °C and 19 times too high at 400. Its activation energy was 54% (0.44 eV) over the slope through those four, which misses the bar of 25%, and the other methods' were 46 to 68% over. The search was widened after the first comparison, in which HSE06 had a factor of 14 and 61%. The four are from one study, by way of a later paper's figure, of films rich in H whose ratio we took to be 1:1:1, and don't lie on one line: deuterium's slope up to 200 °C is 0.89 eV, and H's from 300 °C is 1.29. In crystalline ZnO, where we set no bar as measured slopes disagree, HSE06's diffusivity at 300 °C was about 85 times two measured ones, which traps may lower. Models of films' anneals and transistors' drift that were built on like calculations have missed their tests against measurements."}, "density_g/cm³": 5.2, "cells": 8, "the level (+1/−1) between a cell's lowest forms, with H⁻ alone at −1, from the conduction edge, in eV": {"cells": 8, "mean": {"r²SCAN": 0.46, "HSE06": 0.26, "DD-PBE0": -0.26, "HISS": -0.09, "HSE06, relaxed": 0.24}, "standard_deviation": {"r²SCAN": 0.12, "HSE06": 0.13, "DD-PBE0": 0.14, "HISS": 0.16, "HSE06, relaxed": 0.13}, "least": {"r²SCAN": 0.3, "HSE06": 0.07, "DD-PBE0": -0.46, "HISS": -0.32, "HSE06, relaxed": 0.05}, "most": {"r²SCAN": 0.65, "HSE06": 0.44, "DD-PBE0": -0.08, "HISS": 0.07, "HSE06, relaxed": 0.42}}, "the level (+1/−1) between a cell's lowest forms, with the lower of H⁻ and a hydroxyl beside two trapped electrons, from the conduction edge, in eV": {"cells": 8, "mean": {"r²SCAN": 0.38, "HSE06": 0.18, "DD-PBE0": -0.34, "HISS": -0.15, "HSE06, relaxed": 0.15}, "standard_deviation": {"r²SCAN": 0.14, "HSE06": 0.16, "DD-PBE0": 0.15, "HISS": 0.15, "HSE06, relaxed": 0.16}, "least": {"r²SCAN": 0.16, "HSE06": -0.07, "DD-PBE0": -0.57, "HISS": -0.36, "HSE06, relaxed": -0.09}, "most": {"r²SCAN": 0.53, "HSE06": 0.34, "DD-PBE0": -0.16, "HISS": 0.03, "HSE06, relaxed": 0.31}}, "a cell's lowest formation energy at charge +1, with the Fermi level at the conduction edge, in eV": {"cells": 8, "mean": {"r²SCAN": -0.56, "HSE06": -0.34, "DD-PBE0": 0.17, "HISS": -0.05, "HSE06, relaxed": -0.31}, "standard_deviation": {"r²SCAN": 0.25, "HSE06": 0.27, "DD-PBE0": 0.28, "HISS": 0.29, "HSE06, relaxed": 0.27}, "least": {"r²SCAN": -1.0, "HSE06": -0.82, "DD-PBE0": -0.35, "HISS": -0.63, "HSE06, relaxed": -0.8}, "most": {"r²SCAN": -0.28, "HSE06": -0.04, "DD-PBE0": 0.47, "HISS": 0.24, "HSE06, relaxed": -0.01}}, "a cell's lowest formation energy at charge −1 as H⁻, with the Fermi level at the conduction edge, in eV": {"cells": 8, "mean": {"r²SCAN": 0.37, "HSE06": 0.19, "DD-PBE0": -0.36, "HISS": -0.22, "HSE06, relaxed": 0.17}, "standard_deviation": {"r²SCAN": 0.16, "HSE06": 0.19, "DD-PBE0": 0.21, "HISS": 0.25, "HSE06, relaxed": 0.18}, "least": {"r²SCAN": 0.13, "HSE06": -0.08, "DD-PBE0": -0.65, "HISS": -0.54, "HSE06, relaxed": -0.11}, "most": {"r²SCAN": 0.59, "HSE06": 0.48, "DD-PBE0": -0.03, "HISS": 0.2, "HSE06, relaxed": 0.45}}, "the long-range barrier at charge +1, in eV": {"cells": 8, "mean": {"r²SCAN": 1.34, "HSE06": 1.39, "DD-PBE0": 1.43, "HISS": 1.54, "HSE06, relaxed": 1.39}, "standard_deviation": {"r²SCAN": 0.26, "HSE06": 0.29, "DD-PBE0": 0.29, "HISS": 0.28, "HSE06, relaxed": 0.29}, "least": {"r²SCAN": 0.92, "HSE06": 0.94, "DD-PBE0": 0.98, "HISS": 1.09, "HSE06, relaxed": 0.94}, "most": {"r²SCAN": 1.78, "HSE06": 1.82, "DD-PBE0": 1.9, "HISS": 2.04, "HSE06, relaxed": 1.83}}, "D's activation energy from 100 to 400 °C, in eV": {"cells": 8, "mean": {"r²SCAN": 1.24, "HSE06": 1.31, "DD-PBE0": 1.33, "HISS": 1.43, "HSE06, relaxed": 1.31}, "standard_deviation": {"r²SCAN": 0.3, "HSE06": 0.31, "DD-PBE0": 0.32, "HISS": 0.31, "HSE06, relaxed": 0.31}, "least": {"r²SCAN": 0.68, "HSE06": 0.73, "DD-PBE0": 0.78, "HISS": 0.9, "HSE06, relaxed": 0.73}, "most": {"r²SCAN": 1.68, "HSE06": 1.76, "DD-PBE0": 1.81, "HISS": 1.92, "HSE06, relaxed": 1.75}}, "the formation energy at charge +1 at the top of the lowest way of hops across a cell, with the Fermi level at the conduction edge, in eV": {"cells": 8, "mean": {"r²SCAN": 0.78, "HSE06": 1.05, "DD-PBE0": 1.6, "HISS": 1.49, "HSE06, relaxed": 1.08}, "standard_deviation": {"r²SCAN": 0.12, "HSE06": 0.14, "DD-PBE0": 0.13, "HISS": 0.14, "HSE06, relaxed": 0.14}, "least": {"r²SCAN": 0.59, "HSE06": 0.84, "DD-PBE0": 1.4, "HISS": 1.29, "HSE06, relaxed": 0.87}, "most": {"r²SCAN": 0.93, "HSE06": 1.23, "DD-PBE0": 1.78, "HISS": 1.67, "HSE06, relaxed": 1.25}}, "log10 of D, in cm²/s, at 100 °C": {"cells": 8, "mean": {"r²SCAN": -18.3, "HSE06": -19.0, "DD-PBE0": -19.4, "HISS": -20.5, "HSE06, relaxed": -19.0}, "standard_deviation": {"r²SCAN": 3.4, "HSE06": 3.6, "DD-PBE0": 3.7, "HISS": 3.8, "HSE06, relaxed": 3.6}}, "log10 of D, in cm²/s, at 200 °C": {"cells": 8, "mean": {"r²SCAN": -14.7, "HSE06": -15.2, "DD-PBE0": -15.6, "HISS": -16.5, "HSE06, relaxed": -15.2}, "standard_deviation": {"r²SCAN": 2.6, "HSE06": 2.8, "DD-PBE0": 2.9, "HISS": 2.9, "HSE06, relaxed": 2.7}}, "log10 of D, in cm²/s, at 300 °C": {"cells": 8, "mean": {"r²SCAN": -12.4, "HSE06": -12.8, "DD-PBE0": -13.1, "HISS": -13.8, "HSE06, relaxed": -12.8}, "standard_deviation": {"r²SCAN": 2.0, "HSE06": 2.2, "DD-PBE0": 2.3, "HISS": 2.3, "HSE06, relaxed": 2.1}}, "log10 of D, in cm²/s, at 400 °C": {"cells": 8, "mean": {"r²SCAN": -10.8, "HSE06": -11.1, "DD-PBE0": -11.4, "HISS": -12.0, "HSE06, relaxed": -11.1}, "standard_deviation": {"r²SCAN": 1.6, "HSE06": 1.7, "DD-PBE0": 1.8, "HISS": 1.9, "HSE06, relaxed": 1.7}}, "log10 of D at the edge, in cm²/s, at 100 °C": {"cells": 8, "mean": {"r²SCAN": -18.3, "HSE06": -19.2, "DD-PBE0": -28.9, "HISS": -25.1, "HSE06, relaxed": -19.3}, "standard_deviation": {"r²SCAN": 3.4, "HSE06": 3.2, "DD-PBE0": 1.7, "HISS": 2.1, "HSE06, relaxed": 3.1}}, "log10 of D at the edge, in cm²/s, at 200 °C": {"cells": 8, "mean": {"r²SCAN": -14.7, "HSE06": -15.4, "DD-PBE0": -23.0, "HISS": -20.1, "HSE06, relaxed": -15.5}, "standard_deviation": {"r²SCAN": 2.6, "HSE06": 2.5, "DD-PBE0": 1.4, "HISS": 1.7, "HSE06, relaxed": 2.4}}, "log10 of D at the edge, in cm²/s, at 300 °C": {"cells": 8, "mean": {"r²SCAN": -12.4, "HSE06": -12.9, "DD-PBE0": -19.2, "HISS": -16.8, "HSE06, relaxed": -13.0}, "standard_deviation": {"r²SCAN": 2.0, "HSE06": 2.0, "DD-PBE0": 1.1, "HISS": 1.4, "HSE06, relaxed": 1.9}}, "log10 of D at the edge, in cm²/s, at 400 °C": {"cells": 8, "mean": {"r²SCAN": -10.8, "HSE06": -11.2, "DD-PBE0": -16.5, "HISS": -14.4, "HSE06, relaxed": -11.3}, "standard_deviation": {"r²SCAN": 1.6, "HSE06": 1.6, "DD-PBE0": 1.0, "HISS": 1.2, "HSE06, relaxed": 1.5}}, "r²SCAN's_energy_at_charge_+1,_over_its_cell's_mean,_by_the_metals_about_the_O_eV": {"GaZn2": "-0.46, with a standard deviation of 0.26 over 19 sites", "Ga2": "-0.44, with a standard deviation of 0.26 over 15 sites", "Ga2Zn": "-0.10, with a standard deviation of 0.35 over 253 sites", "Ga2Zn2": "0.02, with a standard deviation of 0.35 over 29 sites", "Ga3": "0.06, with a standard deviation of 0.38 over 407 sites", "Ga3Zn": "0.23, with a standard deviation of 0.29 over 47 sites", "Ga4": "0.32, with a standard deviation of 0.39 over 21 sites"}}